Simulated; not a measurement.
{"film": "Rh", "face": "Rh(111)", "precursor": "RhF6", "co_reactants": ["NH3"], "about": "A calculated cycle of thermal atomic layer deposition (ALD), in growth on one face of the film itself, so it says nothing of nucleation on another material. Its values are calculated, and use a measurement only where they say so. The precursor and the process may never have been tried, and volatility wasn't calculated. * marks an adsorbed species, (g) a gas and (s) a solid. Formulas show which atoms are joined, and no multiple bonds.", "caveat": "In rev-vdW-DF2's tests of this slab with Cl, CO and an adatom, a finer k-mesh than the energies' moved an energy of adsorption by up to 0.01 eV (0.6%), a wider cell (where the site was the same) by 0.04 eV (2.1%), and more held layers by 0.06 eV (3.0%), where the percentages are of those energies' mean size. The clean slab has no moment in rev-vdW-DF2, but r²SCAN+rVV10 has a magnetic state that is 3 meV an atom lower, which isn't used.", "series": ["Thermal ALD on Rh(111) with NH3, in which the metal's precursor changes", "Thermal ALD on Rh(111) from RhF6, in which the co-reactant changes", "Thermal ALD from RhF6 and NH3, in which the film or its face changes"], "conditions": "RhF6 at 10 Pa for 2 s, then NH3 at 100 Pa for 10 s, each followed by 5 s in vacuum.", "method": {"slab": "The slab was cut from the crystal at rev-vdW-DF2's lattice (a = 3.811 Å), and is 6.6 Å thick, with its lowest 50% of atoms held.", "dft": "Plane-wave PAW DFT in our DFT code. Each adsorbed fragment and each step was calculated alone on a slab about 11 to 14 Å wide. Learned potentials proposed poses and paths, and rev-vdW-DF2 gave the structures and the adsorbates' harmonic vibrations. r²SCAN+rVV10, optB88-vdW and RPBE are single points on those. optB88-vdW is close kin to rev-vdW-DF2, so their agreement shows little. RPBE has no dispersion, and can leave a molecule unbound on those structures, which acts as a false barrier to its landing, so its kinetics means little for bulky precursors. r²SCAN+rVV10 would make this slab a magnet, so for states with a moment it ran without spin, and rev-vdW-DF2's change with spin was added. ", "network": "The steps were listed by rule: the loss of each ligand, the scissions of small fragments, chosen transfers of H and of ligands, and the ways to volatile products. A step outside that list may be faster. A metal complex or silane that any of our cycles doses is taken only in the pose in which it lands, even where a step makes it on the face. Some have a form that is lower by 0.2 to about 2 eV, so such a step can be far too slow.", "rates": "Harmonic transition-state theory, on the adsorbates' own modes less a saddle's lowest, with those under 50 cm⁻¹ raised to that, and ideal gases with their full entropy. There's no tunnelling, and equivalent paths count once. Diffusion and a molecule's landing in its adsorbed state are assumed to have no barrier. An atom joins or leaves a solid, with no barrier, as a bare adatom. On a flat face a lone one usually lies well above the solid, so the last ligand may leave more easily at a real step or island. A metal atom can also do so with one of the face's O, as at a kink, and in a further run with one halogen. Either can give etching, which may or may not be real. Where DFT's layers of a compound film's own elements, or of Al or Zn, gather into islands, atoms also pass straight between those and the solids, which can speed etching as well as growth, though a step's values are a lone adatom's. Other atoms first have to leave theirs.", "simulation": "Our own mean-field rate equations, with 15 sites a nm² and nothing fitted to measurements, ran from the clean face for up to 100 cycles. Residues can go on building up for thousands, so even a growth that isn't marked as still changing may later fall, or stop. By-products never return, one with a metal, Si or B but no C or H leaves no faster than its vapour pressure in that functional allows (where it isn't also a reactant, and the calculated solids and 100 Pa of O2 can make it up; RPBE's is often many powers of ten above the others', and can give false etching), and the face keeps its structure. In a cycle, residues stay on top and block the face, and a solid that their chemical potentials favour is only noted. The precursor was also run by itself, on the steps that all its cycles on this face share, and once more with its metal's carbides, nitrides, oxides and phosphides free to grow and one atomic layer of the film within reach. Any carbon of its own can also become graphite, with no barrier, in a third such run, and in no other. In those three its own O, and its N except on a nitride, are crowded as its other fragments are. No other solid has a surface of its own, so the model can miss the growth of an oxide that ends a real window. The cycles ended sooner only where they repeated exactly, or were very slow to integrate. Any others are marked as still changing if their deposit varied by over 5% plus 0.005 atoms a nm² in the last 30, unless they swing. A swing's mean can depend on the time steps. Bare foreign adatoms that are under 1e-20 a site name no solid, unless the face also holds islands of them, or bare carbon chains.", "crowding": "A fragment's binding weakens as in DFT's layers of it, or of one with the same two or more atoms other than H, and steeply beyond the densest, which a small cell can make too sharp for a large ligand. Any other, and NH3, is raised by the layer's spreading pressure times its van der Waals footprint, and if it's volatile by at most its binding. Any attraction in DFT's layers is left out, unless single atoms gather into islands. A gas with a calculated vapour pressure counts as volatile above 1e-4 Pa, a sharp switch that can itself start or stop the growth. Only this cycle's own layers lend their curves, so another cycle on this face may crowd the same fragment differently. A molecule that may lie on top of the layer takes almost no room, so one that evaporates slowly can pile up past a layer. A metal complex's saddle is raised as its reactants are, and any other by the mean of its two sides. There are no hydrogen bonds between unlike species, so NH3 and H2O are hindered too much. In 5678 of our rev-vdW-DF2 calculations of a fragment or a saddle in a layer of another, made after this rule was chosen, the mean rise was 0.52 eV, and 0.80 eV by this rule, whose mean error was 0.50 eV (77% of the rises' mean size). 40% of those layers were of O, CO, Cl or F, and 75% on pure metals. A full layer can jam, since a step's products need their whole size in it, which can give a false lack of growth. Growth can be very sensitive to those sizes: making one residue 7% smaller cut one cycle's a hundredfold, and giving fragments that differ only in H their own sizes, in place of one, moved some onsets by over 200 K, in several functionals alike. The model also assumes that H crowds only H, that bare metal atoms crowd only each other, that a co-reactant's own O, N, halogen, Si, B, Al or Zn species crowd only each other (but for O beside a halide or oxide precursor), and that all the rest crowd each other. In DFT's layers those groups do crowd each other. The assumption stands in for a real layer's defects and for reactions on top of it, so the groups' amounts can add up to more than a real face holds. One further run has a single group."}, "checks_against_measurements": ["This model missed our pass mark against published processes (70% of each outcome right, and temperatures within 50 K, better than guessing their median and 75% in order). So did an earlier version, whose cases guided its changes. It ran at its own doses, on flat faces, and is fitted to no case, but wasn't built blind to any. Growth counted, self-limited or not, at any temperature that the paper tried, unless one foreign solid stayed favoured. The figures are rev-vdW-DF2's. Its new cases are too few for a pass. Of 6 processes that grew the metal, it grew it in 3, but all of those are just old cases with one more dose. In 6 that grew an oxide or a nitride, it grew no metal, but nothing else either. For 7 precursors, its temperatures of decomposition were a mean 219 K from the published ones (42% of the absolute temperature; +162 K with its sign), or 120 K (23%; +40 K) if their carbon can become graphite, against 85 K for guessing their median. Many of the published ones are only upper bounds, and one is disputed. On the old cases, which are no test of the changes, it grew the metal in 19 of the 24 that did (RPBE in 4, and rev-vdW-DF2 in 2 if every adsorbate crowds every other), and wrongly in 3 of the 11 that didn't. It was off by 78 K (16%; +58 K) in 18 lowest reported temperatures of growth, against 47 K for guessing, and by 267 K (50%; +255 K) in 8 of decomposition, or 126 K (24%; +37 K) with graphite, against 86 K. Temperatures outside 50 to 650 °C count as those ends, and without graphite 9 of the 15 precursors didn't decompose below 650 °C. Most of the processes that grew the metal burn the ligands of Ru, Rh or Ir, and none confirms the model's growth from a chloride, or of a silicide or an aluminide.", "Against the tabulated enthalpies of 26 whole reactions of 12 precursors (halides, carbonyls and RuO₄), for each molecule of precursor, the mean absolute error was 1.57 eV (47% of the mean size) in rev-vdW-DF2, 1.59 (47%) in r²SCAN+rVV10, 1.94 (57%) in optB88-vdW and 1.76 (52%) in RPBE. Every one was too far uphill in every method, so the methods' spread doesn't show this error. VASP repeated three of them in all but RPBE, and was a further 0.05 to 0.36 eV uphill (2% to 13% of the error). In rev-vdW-DF2, 93 differences between them of over 0.3 eV (5.1 on average) were 15% off, and 95% had the right sign. So rev-vdW-DF2 missed our pass mark (0.5 eV and 15%). For 3 that burn two precursors' ligands, the mean absolute error was 5.53 eV (8.9% of the mean size) in rev-vdW-DF2, 4.46 (7.1%) in r²SCAN+rVV10, 5.67 (9.1%) in optB88-vdW and 4.88 (7.8%) in RPBE. So rev-vdW-DF2 missed our pass mark (the same).", "Against 15 barriers of small molecules on Ru, Rh, Ir and NiAl, derived from measurements (three are those of functionals that match molecular beams, one of them RPBE), the mean absolute error was 0.41 eV (46% of the mean size) in rev-vdW-DF2, 0.50 (55%) in r²SCAN+rVV10, 0.35 (39%) in optB88-vdW and 0.16 (18%) in RPBE. On average rev-vdW-DF2 put the 7 from the gas 0.56 eV (77%) too low, the 5 splittings on the surface 0.29 eV (31%) too low and the 3 recombinations 0.28 eV (22%) too high. In rev-vdW-DF2, 29 differences between them of over 0.2 eV (0.87 on average) were 58% off, and 86% had the right sign. So rev-vdW-DF2 missed our pass mark (0.2 eV and 25%, with differences under 50% off and 85% right in sign). RPBE met it. Trends between faces are barely tested. No measured case had a halogen, a precursor or a large ligand, or was on Mo or a silicide.", "Against 9 binding energies of H, O and small molecules on Ru, Rh and Ir, derived from measurements, the mean absolute error was 0.33 eV (29% of the mean size) in rev-vdW-DF2, 0.49 (43%) in r²SCAN+rVV10, 0.33 (29%) in optB88-vdW and 0.29 (25%) in RPBE. In rev-vdW-DF2, all of them were too strong. RPBE's error is mostly that of NH₃ and two alkanes, which it binds too weakly or not at all. In rev-vdW-DF2, 7 differences between them of over 0.2 eV (0.61 on average) were 25% off, and 100% had the right sign. So rev-vdW-DF2 missed our pass mark (0.2 eV and 25%, with differences under 50% off and 85% right in sign). Trends between faces are barely tested. No measured case had a halogen, a precursor or a large ligand, or was on Mo or a compound."], "this_network": {"fragments": 22, "steps": {"with a saddle": 28, "with no saddle on their lowest proposed path": 1, "dropped, since a fragment of theirs falls apart by itself": 1, "left out for want of a value": 1}, "layers": 6, "left_out": ["RhF6* + H* → RhF5* + HF*"]}, "how_steps_are_given": "Each functional's list is the reaction energy and the barrier (electronic, in eV), and log10 of the rate constant per second at 200, 300 and 400 °C. All are for the bare face, and count from reactants that lie apart, so crowding changes them. A rate is the constant times each reactant's coverage, and a landing's is for one site at its dose's pressure. The bonds and the prefactor are rev-vdW-DF2's, and the prefactor goes with the electronic barrier at 300 °C. The lists of fastest steps rank only scissions, chosen transfers and desorption, and not additions or most other reverse steps, which may be faster.", "cycle": {"simulation": "rev-vdW-DF2's at 325 °C", "outcome": "self-limited growth", "its last cycle's balance for each Rh atom, to two figures, without traces but with side reactions, which an endless supply of gas can make huge": "10 RhF6(g) + 8 NH3(g) → Rh(s) + 1.4 RhF5(g) + 7.8 RhF4(g) + 0.26 F2(g) + 0.82 H2(g) + 4 N2(g) + 22 HF(g)", "doubt": "For its gases to leave at 325 °C, the model's crowding has to weaken their binding: RhF4's by at least 1.7 eV, RhF5's by at least 2.4 eV and F2's by at least 3.2 eV. On a real face they may stay, or react in another way.", "route": "One closed route along that cycle's net flows, for one unit of Rh. Others run beside it, so its net reaction needn't be the balance.", "net": {"reaction": "RhF6(g) + 2 NH3(g) → Rh(s) + N2(g) + 6 HF(g)", "electronic energy, and free energy at 200, 300 and 400 °C with each gas at 1 bar, in eV": {"rev-vdW-DF2": [-5.61, -8.51, -9.06, -9.62], "r²SCAN+rVV10": [-5.31, -8.22, -8.77, -9.33], "optB88-vdW": [-5.39, -8.3, -8.85, -9.41], "RPBE": [-5.74, -8.65, -9.2, -9.76]}, "agreement": "The functionals agree on the sign at 300 °C, where they differ by up to 0.43 eV, or 5% of its mean size.", "by_other_methods": {"about": "Enthalpy at 298 K, partly from measurement. The gases and the solid's free atoms are in each method, in Gaussians, with rev-vdW-DF2's vibrations. The atoms condense by their elements' measured enthalpies of sublimation (CRC Handbook, 2000), and a compound forms from its elements in rev-vdW-DF2. It has no spin–orbit coupling, whose lowering of a heavy atom would put deposition further downhill. No rate or simulation uses it. Against the tabulated enthalpies of 12 reductions of gaseous halides and oxides by H₂, the mean absolute error was 0.46 eV (20% of the mean size) in ωB97M-V, 0.55 (23%) in ωB97M(2) and 0.35 (15%) in CCSD(T). So ωB97M-V missed our pass mark (0.5 eV and 15%). On the 26 reactions by which the slabs' methods were checked, the mean absolute error was 0.72 eV (21% of the mean size) in ωB97M-V, 0.85 (25%) in ωB97M(2) and 0.32 (9.4%) in CCSD(T). On the 3 that burn ligands, the mean absolute error was 1.68 eV (2.7% of the mean size) in ωB97M-V, 1.68 (2.7%) in ωB97M(2) and 0.32 (2.1%) in CCSD(T) (on the 1 that gave a value). No scored case had Rh or Ir.", "enthalpy_at_25_°C_eV": {"CCSD(T)": -9.75, "ωB97M-V": -9.37, "ωB97M(2)": -8.72}}}, "doses": [{"dose": "RhF6", "sum": "RhF6(g) → Rh(s) + 6 F*", "steps": [{"step": "RhF6(g) → RhF6*", "rev-vdW-DF2": [-4.08, 0.0, 3.7, 3.7, 3.7], "r²SCAN+rVV10": [-4.72, 0.0, 3.7, 3.7, 3.7], "optB88-vdW": [-4.31, 0.0, 3.7, 3.7, 3.7], "RPBE": [-3.06, 0.0, 3.7, 3.7, 3.7]}, {"step": "RhF6* → RhF5* + F*", "rev-vdW-DF2": [-1.2, 0.32, 9.7, 10.2, 10.6], "r²SCAN+rVV10": [-1.62, 0.07, 12.3, 12.4, 12.4], "optB88-vdW": [-1.16, 0.3, 9.9, 10.4, 10.8], "RPBE": [-0.67, 0.77, 4.9, 6.2, 7.2], "bonds_at_the_saddle": "Rh–F 2.43 Å", "log10_prefactor": 13.0}, {"step": "RhF5* → RhF4* + F*", "rev-vdW-DF2": [-0.68, 0.43, 9.1, 9.8, 10.4], "r²SCAN+rVV10": [-0.82, 0.48, 8.5, 9.4, 10.0], "optB88-vdW": [-0.74, 0.42, 9.2, 10.0, 10.5], "RPBE": [-0.53, 0.44, 9.0, 9.8, 10.4], "bonds_at_the_saddle": "Rh–F 2.49 Å", "log10_prefactor": 13.7}, {"step": "RhF4* → RhF3* + F*", "rev-vdW-DF2": [0.14, 0.63, 6.8, 7.9, 8.7], "r²SCAN+rVV10": [0.33, 0.85, 4.5, 6.0, 7.1], "optB88-vdW": [0.23, 0.69, 6.1, 7.4, 8.3], "RPBE": [0.0, 0.45, 8.6, 9.5, 10.1], "bonds_at_the_saddle": "Rh–F 2.50 Å", "log10_prefactor": 13.5}, {"step": "RhF3* → RhF2* + F*", "rev-vdW-DF2": [-0.05, 0.5, 7.3, 8.3, 8.9], "r²SCAN+rVV10": [-0.18, 0.47, 7.7, 8.5, 9.1], "optB88-vdW": [-0.08, 0.46, 7.8, 8.6, 9.2], "RPBE": [0.1, 0.57, 6.6, 7.6, 8.4], "bonds_at_the_saddle": "Rh–F 1.99 Å", "log10_prefactor": 12.6}, {"step": "RhF2* → RhF* + F*", "note": "Its lowest proposed path had no saddle. Any further barrier is the height of a pose on that path over the lowest one.", "rev-vdW-DF2": [0.21, 0.4, 9.6, 10.4, 10.9], "r²SCAN+rVV10": [0.34, 0.61, 7.4, 8.5, 9.3], "optB88-vdW": [0.28, 0.46, 9.0, 9.9, 10.4], "RPBE": [0.1, 0.21, 11.7, 12.0, 12.3], "log10_prefactor": 13.9}, {"step": "RhF* → Rh* + F*", "rev-vdW-DF2": [0.64, 0.75, 4.7, 6.1, 7.0], "r²SCAN+rVV10": [0.53, 0.7, 5.2, 6.5, 7.4], "optB88-vdW": [0.6, 0.69, 5.3, 6.6, 7.5], "RPBE": [0.81, 0.83, 3.8, 5.3, 6.4], "bonds_at_the_saddle": "Rh–F 3.62 Å", "log10_prefactor": 12.7}, {"step": "Rh* → Rh(s)", "reaction_energy_eV": {"rev-vdW-DF2": -1.55, "r²SCAN+rVV10": -1.62, "optB88-vdW": -1.47, "RPBE": -1.36}}]}, {"dose": "NH3", "sum": "2 NH3(g) + 6 F* → N2(g) + 6 HF(g)", "steps": [{"step": "NH3(g) → NH3*", "times": "2", "rev-vdW-DF2": [-1.14, 0.0, 5.3, 5.2, 5.2], "r²SCAN+rVV10": [-1.26, 0.0, 5.3, 5.2, 5.2], "optB88-vdW": [-1.13, 0.0, 5.3, 5.2, 5.2], "RPBE": [-0.59, 0.0, 5.3, 5.2, 5.2]}, {"step": "NH3* + F* → NH2* + HF*", "times": "2", "rev-vdW-DF2": [0.34, 0.67, 6.0, 7.1, 7.8], "r²SCAN+rVV10": [0.51, 0.77, 5.0, 6.2, 7.1], "optB88-vdW": [0.39, 0.71, 5.6, 6.7, 7.5], "RPBE": [0.16, 0.64, 6.3, 7.3, 8.0], "bonds_at_the_saddle": "N–H 1.60 Å, H–F 1.01 Å", "log10_prefactor": 13.0}, {"step": "NH2* → NH* + H*", "times": "2", "rev-vdW-DF2": [-0.28, 0.91, 5.2, 6.6, 7.6], "r²SCAN+rVV10": [-0.34, 0.91, 5.1, 6.5, 7.6], "optB88-vdW": [-0.22, 0.98, 4.4, 6.0, 7.1], "RPBE": [-0.19, 1.01, 4.0, 5.7, 6.8], "bonds_at_the_saddle": "N–H 1.41 Å", "log10_prefactor": 14.6}, {"step": "NH* → H* + N*", "times": "2", "rev-vdW-DF2": [0.08, 1.17, 2.4, 4.3, 5.7], "r²SCAN+rVV10": [-0.01, 1.18, 2.2, 4.2, 5.6], "optB88-vdW": [0.15, 1.23, 1.8, 3.8, 5.3], "RPBE": [0.13, 1.2, 2.0, 4.0, 5.4], "bonds_at_the_saddle": "N–H 1.46 Å", "log10_prefactor": 14.6}, {"step": "F* + H* → HF*", "times": "4", "rev-vdW-DF2": [0.21, 0.78, 6.0, 7.4, 8.3], "r²SCAN+rVV10": [0.47, 0.97, 3.9, 5.6, 6.9], "optB88-vdW": [0.2, 0.79, 5.9, 7.3, 8.3], "RPBE": [-0.13, 0.68, 7.0, 8.2, 9.0], "bonds_at_the_saddle": "F–H 1.39 Å", "log10_prefactor": 14.2}, {"step": "HF* → HF(g)", "times": "6", "rev-vdW-DF2": [0.19, 0.19, 11.6, 11.8, 12.0], "r²SCAN+rVV10": [0.25, 0.25, 11.0, 11.3, 11.5], "optB88-vdW": [0.21, 0.21, 11.4, 11.6, 11.8], "RPBE": [0.05, 0.05, 13.0, 13.0, 13.0], "log10_prefactor": 13.5}, {"step": "2 N* → N2*", "rev-vdW-DF2": [0.35, 2.54, -13.0, -8.3, -5.0], "r²SCAN+rVV10": [0.54, 2.75, -15.3, -10.2, -6.6], "optB88-vdW": [0.19, 2.53, -12.9, -8.2, -5.0], "RPBE": [-0.13, 2.45, -12.0, -7.5, -4.4], "bonds_at_the_saddle": "N–N 1.67 Å", "log10_prefactor": 14.0}, {"step": "N2* → N2(g)", "rev-vdW-DF2": [0.64, 0.64, 9.1, 10.1, 10.8], "r²SCAN+rVV10": [0.76, 0.76, 7.8, 9.0, 9.9], "optB88-vdW": [0.63, 0.63, 9.2, 10.2, 10.9], "RPBE": [0.21, 0.21, 13.0, 13.1, 13.1], "log10_prefactor": 15.7}]}]}, "competing_reactions": {"fastest_steps_of_each_reactant_and_ligand": {"RhF6*": [{"step": "RhF6* → RhF5* + F*", "values": "as above"}, {"step": "RhF6* → RhF6(g)", "rev-vdW-DF2": [4.08, 4.08, -26.9, -19.5, -14.4], "r²SCAN+rVV10": [4.72, 4.72, -33.8, -25.2, -19.2], "optB88-vdW": [4.31, 4.31, -29.3, -21.5, -16.0], "RPBE": [3.06, 3.06, -16.1, -10.6, -6.7], "log10_prefactor": 16.3}], "NH3*": [{"step": "NH3* + F* → NH2* + HF*", "values": "as above"}, {"step": "NH3* → NH3(g)", "rev-vdW-DF2": [1.14, 1.14, 4.3, 6.2, 7.5], "r²SCAN+rVV10": [1.26, 1.26, 3.0, 5.1, 6.5], "optB88-vdW": [1.13, 1.13, 4.4, 6.2, 7.5], "RPBE": [0.59, 0.59, 10.1, 11.0, 11.6], "log10_prefactor": 16.2}, {"step": "NH3* + NH* → 2 NH2*", "rev-vdW-DF2": [0.42, 1.15, 1.4, 3.3, 4.6], "r²SCAN+rVV10": [0.39, 1.19, 1.0, 2.9, 4.3], "optB88-vdW": [0.41, 1.15, 1.4, 3.3, 4.6], "RPBE": [0.48, 1.18, 1.1, 3.1, 4.4], "bonds_at_the_saddle": "N–H 1.21 Å, H–N 1.38 Å", "log10_prefactor": 13.4}, {"step": "NH3* → NH2* + H*", "rev-vdW-DF2": [0.13, 1.37, -0.7, 1.6, 3.2], "r²SCAN+rVV10": [0.05, 1.38, -0.8, 1.5, 3.1], "optB88-vdW": [0.19, 1.42, -1.3, 1.1, 2.7], "RPBE": [0.29, 1.52, -2.3, 0.2, 2.0], "bonds_at_the_saddle": "N–H 1.43 Å", "log10_prefactor": 13.6}]}, "the_precursor_alone": {"about": "One dose and purge of the precursor on the clean face at 400 °C, in rev-vdW-DF2's simulation.", "gases_given_off_less_taken_up_per_nm2": {"RhF6(g)": -11, "RhF5(g)": 5.4, "RhF4(g)": 4.5, "F2(g)": 2.7, "F(g)": 0.16}, "left_on_each_nm2": {"F*": 14}, "doubt": "For its gases to leave at 400 °C, the model's crowding has to weaken their binding: RhF5's by at least 2.1 eV, RhF4's by at least 1.4 eV and F2's by at least 3.0 eV. On a real face they may stay, or react in another way.", "one_of_its_routes": "RhF6(g) → RhF5(g) + F*", "steps": [{"step": "RhF6(g) → RhF6*", "values": "as above"}, {"step": "RhF6* → RhF5* + F*", "values": "as above"}, {"step": "RhF5* → RhF5(g)", "rev-vdW-DF2": [4.71, 4.71, -31.2, -22.6, -16.6], "r²SCAN+rVV10": [5.53, 5.53, -40.0, -29.8, -22.8], "optB88-vdW": [4.84, 4.84, -32.6, -23.8, -17.6], "RPBE": [3.22, 3.22, -15.3, -9.5, -5.4], "log10_prefactor": 18.8}]}, "by_thermodynamics": {"about": "Each reactant's most favourable overall reaction by itself or with the film, whatever its rate, among the calculated solids and this network's gases, by rev-vdW-DF2's free energy at 300 °C.", "RhF6": {"reaction": "Rh(s) + RhF6(g) → 2 RhF3(s)", "electronic energy, and free energy at 200, 300 and 400 °C with each gas at 1 bar, in eV": {"rev-vdW-DF2": [-3.86, -2.72, -2.49, -2.27], "r²SCAN+rVV10": [-5.12, -3.97, -3.75, -3.53], "optB88-vdW": [-4.48, -3.33, -3.11, -2.88], "RPBE": [-2.43, -1.28, -1.06, -0.84]}, "agreement": "The functionals agree on the sign at 300 °C, where they differ by up to 2.69 eV, or 103% of its mean size."}, "NH3": {"reaction": "NH3(g) → 3/2 H2(g) + 1/2 N2(g)", "electronic energy, and free energy at 200, 300 and 400 °C with each gas at 1 bar, in eV": {"rev-vdW-DF2": [0.84, -0.01, -0.12, -0.24], "r²SCAN+rVV10": [0.99, 0.14, 0.03, -0.09], "optB88-vdW": [0.77, -0.08, -0.19, -0.31], "RPBE": [0.8, -0.05, -0.16, -0.28]}, "agreement": "The functionals disagree on the sign at 300 °C, where they differ by up to 0.22 eV, or 176% of its mean size."}}, "decomposition_in_the_gas": {"method": "Single points in Gaussian bases in our DFT code, on PBE0-D3(BJ) structures, for the single steps that a search with the learned potential OrbMol-v2 found likeliest. Saddles have transition-state theory's rates, and bonds that break without one a ceiling, from rejoining at every collision. The rates are for 10 Pa of the vapour in 100 Pa of N2, and are forward ones alone, so less is lost where the products rejoin. Surfaces, chains and routes of several steps aren't counted, and can be far faster. Against 5 measured rates of silanes' and aluminium alkyls' eliminations at high pressure, the rates were off by a mean factor of 18.1 in ωB97M-V, 19.8 in PBE0-D3(BJ) and 86.0 in r²SCAN-D4. As free-energy barriers, in ωB97M-V, 8 differences between them of over 0.2 eV (0.68 on average) were 29% off, and 100% had the right sign. So ωB97M-V missed our pass mark (tenfold, with differences under 50% off and 85% right in sign). No transition metal's rate was checked, nor the slowing at low pressure. These rates aren't in the simulation.", "RhF6": {"fastest_at_400_°C": "RhF6 → RhF5 + F", "doubts": ["The total lacks RhF6 → RhF4 + F2, which has no rate but may be faster."], "log10 of a ceiling on the calculated channels' forward rate per second at 200, 300 and 400 °C": {"ωB97M-V": [-1.2, 1.2, 2.8], "PBE0-D3(BJ)": [-3.8, -0.8, 1.2], "r²SCAN-D4": [-11.2, -6.3, -3.1], "ωB97M(2)": [-4.0, -0.9, 1.1], "CCSD(T)": [-1.9, 0.7, 2.3]}}, "NH3": {"fastest_at_400_°C": "NH3 → NH2 + H", "log10 of a ceiling on the calculated channels' forward rate per second at 200, 300 and 400 °C": {"ωB97M-V": [-38.2, -29.6, -23.6], "PBE0-D3(BJ)": [-36.8, -28.6, -22.7], "r²SCAN-D4": [-36.3, -28.1, -22.3], "ωB97M(2)": [-38.4, -29.8, -23.8], "CCSD(T)": [-37.9, -29.4, -23.5]}}}}, "simulated_growth": {"about": "Simulated every 25 °C. Growth is the metal's atoms a nm² in the last cycle, and counts from 0.15. It's unlimited, as in chemical vapour deposition, if it's over 30 or if a dose of the precursor by itself still deposits over a quarter as much after 200 to 1,900 s of it, on the shared steps, which lack any traps or routes that this cycle's add. That deposit may then still be changing, by tenfold or more. What one reactant deposits otherwise is named at about that share, and etching is a net loss of the metal. Such rates assume an endless supply of gas. Self-limited growth needn't be saturated, since the cycle may clear the residues that stop a reactant by itself. A window is where growth is self-limited, the metal's share of the deposit is within 9 at.% of the film's, the precursor doesn't go on depositing with its residues, and no foreign solid is named. One is named only if it's favoured at the end of every dose (in unlimited growth, of the precursor's), among the elements and the incomplete set of compounds, nearly all binary, that were calculated. The face also has to hold over one atom a nm² of each of its foreign elements, even if only in whole ligands, so a solid may be favoured within a window too. Of several, the one that gains most for each of its atoms is named, though another may be more stable. All four functionals put every checked deposition from a halide, a carbonyl or RuO4 too far uphill, by about half of its enthalpy's mean size, so a lack of growth, or etching, may be false even where they agree.", "doubt": "RhF4 or RhF5 leaves as fast as its vapour pressure in the model allows at 75 to 125 °C in rev-vdW-DF2; 150 to 200 °C in r²SCAN+rVV10; 125 to 175 °C in optB88-vdW. That rate is an upper bound, and the pressure can be several powers of ten off, so any etching, onset or end of growth there is unsure. Up to 400 °C the film is etched as RhF4 in only some functionals (225 to 375 °C in RPBE), so that may be their error. Up to 400 °C the film is etched as RhF5 in only some functionals (400 °C in RPBE), so that may be their error. Near or below the simulated amounts of F*, DFT's layers rebuild the face or react, so their saturation is unsure, and a real face may go on reacting. Whether rev-vdW-DF2 has a window rests on which adsorbates are assumed to crowd each other.", "rev-vdW-DF2": {"outcomes": {"50 to 150 °C": "no growth of Rh, with solid RhF3 favoured", "175 to 225 °C": "no growth of Rh", "250 to 550 °C": "self-limited growth", "575 to 625 °C": "no growth of Rh", "650 °C": "etching"}, "°C": [100, 150, 200, 250, 300, 350, 400], "Rh in a cycle": [0, 0, 0, 0.18, 0.58, 0.71, 0.83], "Rh from the precursor alone": [0, 0, 0, 0, 0, 0, 0], "at_225_°C_where_the_cycles_give_no_growth": {"left_on_each_nm2": {"N*": 7.9, "F*": 4.0}, "most_limiting_step": "2 N* → N2*, in the dose and purge of NH3. Its barrier on the bare face is 2.54 eV. Made ten times faster both ways, it raises the growth a few cycles later from 0.00029 to 0.099, the most of 15 tried that pile up no residue. Over the last 20 of 200 more cycles the mean growth is 0.099 with that haste, and 0.00029 without."}}, "r²SCAN+rVV10": {"outcomes": {"50 to 75 °C": "no growth of Rh, with solid RhF3 favoured", "100 °C": "no growth of Rh", "125 to 200 °C": "no growth of Rh, with solid RhF3 favoured", "225 to 275 °C": "no growth of Rh", "300 to 650 °C": "self-limited growth"}, "°C": [100, 150, 200, 250, 300, 350, 400], "Rh in a cycle": [0, 0, 0, 0, 0.36, 0.58, 0.65], "Rh from the precursor alone": [0, 0, 0, 0, 0, 0, 0], "at_275_°C_where_the_cycles_give_no_growth": {"left_on_each_nm2": {"N*": 7.9, "F*": 2.9}, "most_limiting_step": "2 N* → N2*, in the dose and purge of NH3. Its barrier on the bare face is 2.75 eV. Made ten times faster both ways, it raises the growth a few cycles later from 0.012 to 0.23, the most of 16 tried that pile up no residue. Over the last 20 of 200 more cycles the mean growth is 0.23 with that haste, and 0.012 without."}}, "optB88-vdW": {"outcomes": {"50 to 150 °C": "no growth of Rh, with solid RhF3 favoured", "175 to 250 °C": "no growth of Rh", "275 to 575 °C": "self-limited growth", "600 °C": "no growth of Rh", "625 to 650 °C": "etching"}, "°C": [100, 150, 200, 250, 300, 350, 400], "Rh in a cycle": [0, 0, -0.012, 0.044, 0.56, 0.68, 0.78], "Rh from the precursor alone": [0, 0, 0, 0, 0, 0, 0], "at_250_°C_where_the_cycles_give_no_growth": {"left_on_each_nm2": {"N*": 7.8, "F*": 2.5}, "most_limiting_step": "NH3* + F* → NH2* + HF*, in the dose and purge of NH3. Its barrier on the bare face is 0.71 eV. Made ten times faster both ways, it raises the growth a few cycles later from 0.044 to 0.32, the most of 15 tried that pile up no residue. Over the last 20 of 200 more cycles the mean growth is 0.32 with that haste, and 0.044 without."}}, "RPBE": {"outcomes": {"50 to 200 °C": "no growth of Rh, with solid RhF3 favoured", "225 °C": "etching, with solid RhF3 favoured", "250 to 650 °C": "etching"}, "°C": [100, 150, 200, 250, 300, 350, 400], "Rh in a cycle": [0, 0, 0, -0.42, -0.45, -1.4, -1.3], "Rh from the precursor alone": [0, 0, 0, 0, 0, -1.6, -1.9], "at_200_°C_where_the_cycles_give_no_growth": {"left_on_each_nm2": {"F*": 9.8, "N*": 7.8}}}, "rev-vdW-DF2, if every adsorbate crowds every other": {"50 to 75 °C": "no growth of Rh, with solid RhF3 favoured", "100 °C": "no growth of Rh", "125 to 150 °C": "no growth of Rh, with solid RhF3 favoured", "175 to 425 °C": "no growth of Rh", "450 to 500 °C": "self-limited growth", "525 to 650 °C": "etching"}, "rev-vdW-DF2, if a metal atom can join or leave the film with one halogen, as at a kink": {"50 to 125 °C": "no growth of Rh, with solid RhF3 favoured", "150 to 200 °C": "etching", "225 to 350 °C": "self-limited growth", "375 to 650 °C": "etching"}}, "one_simulated_cycle": {"about": "Cycle 4 of rev-vdW-DF2's simulation at 325 °C, on each nm². Only the largest amounts are given.", "doses": [{"dose": "RhF6", "gases_given_off_less_taken_up": {"RhF6(g)": -6.7, "RhF4(g)": 5.1, "RhF5(g)": 0.93, "F2(g)": 0.17, "N2(g)": 0.095}, "left_after_its_purge": {"F*": 15, "N*": 6.0}}, {"dose": "NH3", "gases_given_off_less_taken_up": {"HF(g)": 15, "NH3(g)": -5.2, "N2(g)": 2.5, "H2(g)": 0.54}, "left_after_its_purge": {"N*": 6.2}}]}, "simulated_window_up_to_400_°C": {"rev-vdW-DF2": "250 to 400 °C", "r²SCAN+rVV10": "300 to 400 °C", "optB88-vdW": "275 to 400 °C", "RPBE": "none", "agreement": "The functionals disagree on whether there is one.", "rev-vdW-DF2, if every adsorbate crowds every other": "none", "rev-vdW-DF2, if the steps whose tops weren't found have no barrier": "250 to 400 °C", "rev-vdW-DF2, if a metal atom can join or leave the film with one halogen, as at a kink": "225 to 350 °C", "caveat": "Within rev-vdW-DF2's window, a long dose of the precursor by itself favours solid RhF3. It might go on decomposing on that solid, which the model can't show, so a real window may end far lower.", "solids_within_a_cycle": "At 325 °C rev-vdW-DF2 favours solid RhF3 after RhF6, by 0.73 eV an atom. The model keeps such atoms on top, for another dose to remove, so a real film may be less pure, or that solid."}}